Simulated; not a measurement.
{"material": "amorphous La₀.₈Si₀.₂O₀.₉₇N₀.₄₂ on 4H-SiC", "family": "amorphous insulators on GaN and silicon carbide", "design": {"channel": "4H-SiC", "host": "La", "guest": "Si", "share": 0.2, "nitrogen": 0.3}, "what": "one periodic stack of amorphous La₀.₈Si₀.₂O₀.₉₇N₀.₄₂ and 4H-SiC(0001), with two interfaces", "formula": "La32C120H24N20O46Si128", "method": "Quenched from the melt with the learned potential PET-MAD, and partly relaxed in r²SCAN with the channel's inner planes held. The barriers use this stack's line-up, HSE06 edges for the channel, and dielectric-dependent PBE0 edges for the vibrating glass. The channel is two mirrored halves, whose backs are capped with hydrogen and face each other across a gap.", "check_against_measurements": {"summary": "Barriers for holes were compared with 18 photoemission values from three groups, mostly of simple oxides on GaN. A change of insulator within one group's values was 0.63 eV off, against 1.03 eV for predicting no change, but among the metal oxides alone it was hardly better than predicting no change. Barriers for electrons failed the same check (1.6 eV off, no better than no change), and oxynitrides, the interface's own dipole and the other properties are unchecked.", "properties": {"barrier for holes": {"bar": "missed, with an error in a change of 0.63 eV, where 0.5 was allowed and predicting no change gives 1.03", "least_change_taken_as_resolved": "0.65 eV"}}, "failed": {"barrier for electrons": "an error in a change of 1.63 eV, against a bar of 0.50 and 1.60 for predicting no change"}}, "known_limit": "Against 12 measured cases on GaN and SiC, ten of this method's conduction edges were within about 0.8 eV, as often high as low. MgO's was about 3 eV too low, and that of an oxide of Al and Ti 1.5 eV too high. So a change in the barrier for electrons between insulators was no better than predicting none.", "caveats": ["By our own rule, a cell is partly crystallised if its cations' strongest Bragg peak is over half a perfect crystal's. Glassy ones have 0.15 to 0.4 of it, and some lie between.", "The hybrid's gaps of these glasses can miss those of real films by about 2 eV either way. Silica's is 9.9 eV against a measured 8.9 (Afanas'ev and Stesmans, 2000), and MgO's barriers on GaN are 2.3 eV for holes and 0.1 for electrons, against a measured 1.2 and 2.8 (Supardan and colleagues, 2019)."], "quench_ps": 13.8, "partly_crystallised": false, "strongest_bragg_peak_of_the_cations": 0.298, "barriers_ev": {"electrons": 0.468, "holes": 0.124}, "r2scan_gap_at_one_k_point_ev": 0.817, "largest_force_left_ev_angstrom": 0.069, "structure_from_learned_potential": {"lattice_angstrom": [[9.228, 5.328, 0.0], [-9.228, 5.328, 0.0], [0.0, 0.0, 47.151]], "sites_fractional": [["Si", 0.9944, 0.501, 0.5828], ["Si", 0.1607, 0.8311, 0.5813], ["Si", 0.9976, 0.0085, 0.5832], ["Si", 0.1652, 0.3342, 0.5839], ["Si", 0.3297, 0.6671, 0.5833], ["Si", 0.335, 0.1654, 0.5838], ["Si", 0.5035, 0.499, 0.5835], ["Si", 0.6654, 0.8382, 0.5834], ["Si", 0.4934, 0.9959, 0.5801], ["Si", 0.6608, 0.3293, 0.5745], ["Si", 0.8279, 0.6658, 0.5715], ["Si", 0.8269, 0.1668, 0.585], ["C", 0.1622, 0.6648, 0.5686], ["C", 0.3279, 0.9971, 0.5681], ["C", 0.1682, 0.169, 0.5691], ["C", 0.3339, 0.5007, 0.57], ["C", 0.4967, 0.8309, 0.568], ["C", 0.4963, 0.3327, 0.567], ["C", 0.6625, 0.6697, 0.5678], ["C", 0.8303, 0.0036, 0.5687], ["C", 0.6627, 0.1633, 0.5672], ["C", 0.8297, 0.498, 0.5666], ["C", 0.996, 0.835, 0.5678], ["C", 0.9958, 0.3335, 0.5702], ["Si", 0.1667, 0.6661, 0.5284], ["Si", 0.3322, 0.9994, 0.5281], ["Si", 0.1669, 0.1676, 0.5289], ["Si", 0.3332, 0.4998, 0.5291], ["Si", 0.4993, 0.8325, 0.5282], ["Si", 0.498, 0.3327, 0.5273], ["Si", 0.6649, 0.6679, 0.5272], ["Si", 0.833, 0.0015, 0.5288], ["Si", 0.6663, 0.1653, 0.5272], ["Si", 0.8334, 0.4993, 0.5262], ["Si", 0.0002, 0.835, 0.5272], ["Si", 0.9996, 0.3327, 0.5292], ["C", 0.1667, 0.5, 0.5146], ["C", 0.3333, 0.8333, 0.5146], ["C", 0.1667, 1.0, 0.5146], ["C", 0.3333, 0.3333, 0.5146], ["C", 0.5, 0.6667, 0.5146], ["C", 0.5, 0.1667, 0.5146], ["C", 0.6667, 0.5, 0.5146], ["C", 0.8333, 0.8333, 0.5146], ["C", 0.6667, 1.0, 0.5146], ["C", 0.8333, 0.3333, 0.5146], ["C", 0.0, 0.6667, 0.5146], ["C", 0.0, 0.1667, 0.5146], ["Si", 0.1667, 0.5, 0.4744], ["Si", 0.3333, 0.8333, 0.4744], ["Si", 0.1667, 1.0, 0.4744], ["Si", 0.3333, 0.3333, 0.4744], ["Si", 0.5, 0.6667, 0.4744], ["Si", 0.5, 0.1667, 0.4744], ["Si", 0.6667, 0.5, 0.4744], ["Si", 0.8333, 0.8333, 0.4744], ["Si", 0.6667, 1.0, 0.4744], ["Si", 0.8333, 0.3333, 0.4744], ["Si", 0.0, 0.6667, 0.4744], ["Si", 0.0, 0.1667, 0.4744], ["C", 0.1667, 0.6667, 0.461], ["C", 0.3333, 0.0, 0.461], ["C", 0.1667, 0.1667, 0.461], ["C", 0.3333, 0.5, 0.461], ["C", 0.5, 0.8333, 0.461], ["C", 0.5, 0.3333, 0.461], ["C", 0.6667, 0.6667, 0.461], ["C", 0.8333, 0.0, 0.461], ["C", 0.6667, 0.1667, 0.461], ["C", 0.8333, 0.5, 0.461], ["C", 0.0, 0.8333, 0.461], ["C", 0.0, 0.3333, 0.461], ["Si", 0.1667, 0.6667, 0.421], ["Si", 0.3333, 0.0, 0.421], ["Si", 0.1667, 0.1667, 0.421], ["Si", 0.3333, 0.5, 0.421], ["Si", 0.5, 0.8333, 0.421], ["Si", 0.5, 0.3333, 0.421], ["Si", 0.6667, 0.6667, 0.421], ["Si", 0.8333, 0.0, 0.421], ["Si", 0.6667, 0.1667, 0.421], ["Si", 0.8333, 0.5, 0.421], ["Si", 0.0, 0.8333, 0.421], ["Si", 0.0, 0.3333, 0.421], ["C", 1.0, 0.5, 0.4078], ["C", 0.1667, 0.8333, 0.4078], ["C", 0.0, 0.0, 0.4078], ["C", 0.1667, 0.3333, 0.4078], ["C", 0.3333, 0.6667, 0.4078], ["C", 0.3333, 0.1667, 0.4078], ["C", 0.5, 0.5, 0.4078], ["C", 0.6667, 0.8333, 0.4078], ["C", 0.5, 1.0, 0.4078], ["C", 0.6667, 0.3333, 0.4078], ["C", 0.8333, 0.6667, 0.4078], ["C", 0.8333, 0.1667, 0.4078], ["Si", 1.0, 0.5, 0.3676], ["Si", 0.1667, 0.8333, 0.3676], ["Si", 0.0, 0.0, 0.3676], ["Si", 0.1667, 0.3333, 0.3676], ["Si", 0.3333, 0.6667, 0.3676], ["Si", 0.3333, 0.1667, 0.3676], ["Si", 0.5, 0.5, 0.3676], ["Si", 0.6667, 0.8333, 0.3676], ["Si", 0.5, 1.0, 0.3676], ["Si", 0.6667, 0.3333, 0.3676], ["Si", 0.8333, 0.6667, 0.3676], ["Si", 0.8333, 0.1667, 0.3676], ["C", 0.1667, 0.6667, 0.3542], ["C", 0.3333, 0.0, 0.3542], ["C", 0.1667, 0.1667, 0.3542], ["C", 0.3333, 0.5, 0.3542], ["C", 0.5, 0.8333, 0.3542], ["C", 0.5, 0.3333, 0.3542], ["C", 0.6667, 0.6667, 0.3542], ["C", 0.8333, 0.0, 0.3542], ["C", 0.6667, 0.1667, 0.3542], ["C", 0.8333, 0.5, 0.3542], ["C", 0.0, 0.8333, 0.3542], ["C", 0.0, 0.3333, 0.3542], ["H", 0.1667, 0.6667, 0.3315], ["H", 0.3333, 0.0, 0.3315], ["H", 0.1667, 0.1667, 0.3315], ["H", 0.3333, 0.5, 0.3315], ["H", 0.5, 0.8333, 0.3315], ["H", 0.5, 0.3333, 0.3315], ["H", 0.6667, 0.6667, 0.3315], ["H", 0.8333, 0.0, 0.3315], ["H", 0.6667, 0.1667, 0.3315], ["H", 0.8333, 0.5, 0.3315], ["H", 0.0, 0.8333, 0.3315], ["H", 0.0, 0.3333, 0.3315], ["Si", 0.0006, 0.5027, 0.9975], ["Si", 0.167, 0.8347, 0.9973], ["Si", 0.0001, 0.9999, 0.0017], ["Si", 0.1654, 0.3306, 0.9946], ["Si", 0.3389, 0.6659, 0.9989], ["Si", 0.3336, 0.165, 0.9991], ["Si", 0.4954, 0.4945, 0.0085], ["Si", 0.6676, 0.8395, 0.9991], ["Si", 0.4978, 0.997, 0.9993], ["Si", 0.6693, 0.3363, 0.0018], ["Si", 0.8329, 0.6642, 0.9995], ["Si", 0.834, 0.1691, 0.0008], ["C", 0.1691, 0.6679, 0.0115], ["C", 0.3324, 0.9995, 0.0128], ["C", 0.168, 0.1676, 0.0122], ["C", 0.3277, 0.4943, 0.0135], ["C", 0.5017, 0.8342, 0.0135], ["C", 0.4984, 0.3291, 0.0145], ["C", 0.6653, 0.6671, 0.012], ["C", 0.8337, 0.0013, 0.0142], ["C", 0.6657, 0.1659, 0.0132], ["C", 0.8363, 0.503, 0.0142], ["C", 0.9984, 0.8314, 0.0125], ["C", 0.0027, 0.3358, 0.0115], ["Si", 0.167, 0.6672, 0.0522], ["Si", 0.3326, 0.9993, 0.0529], ["Si", 0.1669, 0.1674, 0.0527], ["Si", 0.3308, 0.4984, 0.0538], ["Si", 0.5002, 0.8339, 0.0532], ["Si", 0.4992, 0.3316, 0.0546], ["Si", 0.6671, 0.6676, 0.0538], ["Si", 0.833, 0.0005, 0.0538], ["Si", 0.6667, 0.1662, 0.0534], ["Si", 0.8351, 0.501, 0.0536], ["Si", 0.0003, 0.8325, 0.0531], ["Si", 0.0012, 0.3343, 0.0523], ["C", 0.1667, 0.5, 0.0666], ["C", 0.3333, 0.8333, 0.0666], ["C", 0.1667, 1.0, 0.0666], ["C", 0.3333, 0.3333, 0.0666], ["C", 0.5, 0.6667, 0.0666], ["C", 0.5, 0.1667, 0.0666], ["C", 0.6667, 0.5, 0.0666], ["C", 0.8333, 0.8333, 0.0666], ["C", 0.6667, 1.0, 0.0666], ["C", 0.8333, 0.3333, 0.0666], ["C", 0.0, 0.6667, 0.0666], ["C", 0.0, 0.1667, 0.0666], ["Si", 0.1667, 0.5, 0.1068], ["Si", 0.3333, 0.8333, 0.1068], ["Si", 0.1667, 1.0, 0.1068], ["Si", 0.3333, 0.3333, 0.1068], ["Si", 0.5, 0.6667, 0.1068], ["Si", 0.5, 0.1667, 0.1068], ["Si", 0.6667, 0.5, 0.1068], ["Si", 0.8333, 0.8333, 0.1068], ["Si", 0.6667, 1.0, 0.1068], ["Si", 0.8333, 0.3333, 0.1068], ["Si", 0.0, 0.6667, 0.1068], ["Si", 0.0, 0.1667, 0.1068], ["C", 0.1667, 0.6667, 0.1202], ["C", 0.3333, 0.0, 0.1202], ["C", 0.1667, 0.1667, 0.1202], ["C", 0.3333, 0.5, 0.1202], ["C", 0.5, 0.8333, 0.1202], ["C", 0.5, 0.3333, 0.1202], ["C", 0.6667, 0.6667, 0.1202], ["C", 0.8333, 0.0, 0.1202], ["C", 0.6667, 0.1667, 0.1202], ["C", 0.8333, 0.5, 0.1202], ["C", 0.0, 0.8333, 0.1202], ["C", 0.0, 0.3333, 0.1202], ["Si", 0.1667, 0.6667, 0.1602], ["Si", 0.3333, 0.0, 0.1602], ["Si", 0.1667, 0.1667, 0.1602], ["Si", 0.3333, 0.5, 0.1602], ["Si", 0.5, 0.8333, 0.1602], ["Si", 0.5, 0.3333, 0.1602], ["Si", 0.6667, 0.6667, 0.1602], ["Si", 0.8333, 0.0, 0.1602], ["Si", 0.6667, 0.1667, 0.1602], ["Si", 0.8333, 0.5, 0.1602], ["Si", 0.0, 0.8333, 0.1602], ["Si", 0.0, 0.3333, 0.1602], ["C", 1.0, 0.5, 0.1734], ["C", 0.1667, 0.8333, 0.1734], ["C", 0.0, 0.0, 0.1734], ["C", 0.1667, 0.3333, 0.1734], ["C", 0.3333, 0.6667, 0.1734], ["C", 0.3333, 0.1667, 0.1734], ["C", 0.5, 0.5, 0.1734], ["C", 0.6667, 0.8333, 0.1734], ["C", 0.5, 1.0, 0.1734], ["C", 0.6667, 0.3333, 0.1734], ["C", 0.8333, 0.6667, 0.1734], ["C", 0.8333, 0.1667, 0.1734], ["Si", 1.0, 0.5, 0.2136], ["Si", 0.1667, 0.8333, 0.2136], ["Si", 0.0, 0.0, 0.2136], ["Si", 0.1667, 0.3333, 0.2136], ["Si", 0.3333, 0.6667, 0.2136], ["Si", 0.3333, 0.1667, 0.2136], ["Si", 0.5, 0.5, 0.2136], ["Si", 0.6667, 0.8333, 0.2136], ["Si", 0.5, 1.0, 0.2136], ["Si", 0.6667, 0.3333, 0.2136], ["Si", 0.8333, 0.6667, 0.2136], ["Si", 0.8333, 0.1667, 0.2136], ["C", 0.1667, 0.6667, 0.227], ["C", 0.3333, 0.0, 0.227], ["C", 0.1667, 0.1667, 0.227], ["C", 0.3333, 0.5, 0.227], ["C", 0.5, 0.8333, 0.227], ["C", 0.5, 0.3333, 0.227], ["C", 0.6667, 0.6667, 0.227], ["C", 0.8333, 0.0, 0.227], ["C", 0.6667, 0.1667, 0.227], ["C", 0.8333, 0.5, 0.227], ["C", 0.0, 0.8333, 0.227], ["C", 0.0, 0.3333, 0.227], ["H", 0.1667, 0.6667, 0.2497], ["H", 0.3333, 0.0, 0.2497], ["H", 0.1667, 0.1667, 0.2497], ["H", 0.3333, 0.5, 0.2497], ["H", 0.5, 0.8333, 0.2497], ["H", 0.5, 0.3333, 0.2497], ["H", 0.6667, 0.6667, 0.2497], ["H", 0.8333, 0.0, 0.2497], ["H", 0.6667, 0.1667, 0.2497], ["H", 0.8333, 0.5, 0.2497], ["H", 0.0, 0.8333, 0.2497], ["H", 0.0, 0.3333, 0.2497], ["O", 0.8371, 0.2342, 0.8849], ["O", 0.9473, 0.4228, 0.8327], ["O", 0.9646, 0.5044, 0.6165], ["N", 0.7882, 0.4806, 0.9155], ["N", 0.0197, 0.9915, 0.7712], ["O", 0.4783, 0.6631, 0.7036], ["O", 0.3463, 0.1739, 0.9643], ["O", 0.001, 0.168, 0.6864], ["Si", 0.7177, 0.0683, 0.8142], ["Si", 0.8502, 0.3272, 0.8063], ["O", 0.7017, 0.616, 0.6698], ["La", 0.5392, 0.095, 0.7048], ["Si", 0.334, 0.9865, 0.884], ["N", 0.4547, 0.9617, 0.902], ["O", 0.5, 0.9905, 0.6148], ["La", 0.7438, 0.3939, 0.8669], ["La", 0.3349, 0.5366, 0.8722], ["O", 0.6971, 0.7032, 0.7895], ["La", 0.0024, 0.3596, 0.9241], ["O", 0.3103, 0.9033, 0.704], ["O", 0.9855, 0.0015, 0.9664], ["La", 0.2562, 0.6549, 0.7207], ["O", 0.4138, 0.4306, 0.7644], ["O", 0.1746, 0.2858, 0.8873], ["La", 0.4776, 0.63, 0.6494], ["La", 0.0007, 0.3783, 0.6524], ["N", 0.7364, 0.0578, 0.7251], ["La", 0.3201, 0.2143, 0.845], ["O", 0.7087, 0.481, 0.735], ["La", 0.589, 0.3331, 0.6411], ["La", 0.1066, 0.7069, 0.8475], ["O", 0.2172, 0.2139, 0.7223], ["La", 0.1851, 0.1592, 0.6481], ["O", 0.2362, 0.3869, 0.8244], ["O", 0.2488, 0.3957, 0.6807], ["La", 0.1735, 0.1533, 0.9299], ["O", 0.1638, 0.8436, 0.9631], ["La", 0.9138, 0.7412, 0.9086], ["La", 0.0, 0.2243, 0.8515], ["O", 0.8276, 0.4199, 0.7822], ["La", 0.4901, 0.4573, 0.7138], ["O", 0.3234, 0.6735, 0.618], ["O", 0.8351, 0.1512, 0.9654], ["La", 0.897, 0.6789, 0.7699], ["O", 0.7565, 0.0088, 0.8427], ["La", 0.5477, 0.3294, 0.7824], ["La", 0.6605, 0.9429, 0.8913], ["La", 0.2796, 0.8343, 0.6526], ["O", 0.1204, 0.617, 0.6755], ["O", 0.0446, 0.8784, 0.6725], ["La", 0.5303, 0.173, 0.9346], ["N", 0.6604, 0.8448, 0.6199], ["N", 0.1679, 0.3253, 0.9582], ["O", 0.5531, 0.3842, 0.8347], ["O", 0.3352, 0.9809, 0.8493], ["O", 0.7607, 0.7959, 0.8875], ["O", 0.1635, 0.8656, 0.8927], ["La", 0.3709, 0.9432, 0.788], ["O", 0.6815, 0.2037, 0.8204], ["N", 0.6925, 0.8528, 0.9625], ["N", 0.2917, 0.1298, 0.7968], ["O", 0.4681, 0.6877, 0.9078], ["Si", 0.1364, 0.2918, 0.7058], ["La", 0.1188, 0.9527, 0.7204], ["O", 0.3614, 0.1494, 0.8943], ["La", 0.5329, 0.614, 0.9456], ["N", 0.8849, 0.6462, 0.8608], ["N", 0.3673, 0.6587, 0.9643], ["O", 0.0487, 0.7018, 0.7338], ["Si", 0.8415, 0.0069, 0.9535], ["La", 0.1613, 0.2607, 0.7737], ["Si", 0.6448, 0.9946, 0.6317], ["O", 0.8187, 0.6453, 0.9638], ["N", 0.5432, 0.5057, 0.6183], ["La", 0.8788, 0.603, 0.6961], ["O", 0.1377, 0.8228, 0.6153], ["La", 0.77, 0.7656, 0.8395], ["O", 0.5958, 0.9357, 0.7965], ["Si", 0.1106, 0.9846, 0.801], ["O", 0.1522, 0.5655, 0.8899], ["N", 0.9955, 0.0019, 0.6187], ["Si", 0.8155, 0.4897, 0.9511], ["La", 0.7786, 0.9296, 0.7612], ["O", 0.0493, 0.027, 0.8308], ["O", 0.3313, 0.7211, 0.7691], ["N", 0.0961, 0.3804, 0.731], ["La", 0.8482, 0.3041, 0.7347], ["O", 0.4916, 0.9917, 0.9649], ["N", 0.8788, 0.1884, 0.7958], ["La", 0.4425, 0.6225, 0.7958], ["O", 0.4688, 0.2619, 0.682], ["O", 0.8547, 0.8267, 0.7243], ["La", 0.2838, 0.758, 0.9323], ["N", 0.9776, 0.5036, 0.9612], ["O", 0.5133, 0.1349, 0.7557], ["La", 0.7733, 0.9369, 0.6888], ["O", 0.8131, 0.3579, 0.6861], ["N", 0.3647, 0.1729, 0.619], ["O", 0.1617, 0.3364, 0.6186], ["N", 0.582, 0.9628, 0.6657], ["O", 0.5146, 0.6928, 0.8418], ["N", 0.6692, 0.3532, 0.9666], ["La", 0.8936, 0.7746, 0.6331], ["N", 0.7922, 0.1585, 0.6209], ["O", 0.8924, 0.0493, 0.9209], ["N", 0.1011, 0.8182, 0.803]]}, "structure_after_r2scan": {"lattice_angstrom": [[9.228, 5.328, 0.0], [-9.228, 5.328, 0.0], [0.0, 0.0, 47.151]], "sites_fractional": [["Si", 0.9959, 0.5007, 0.5828], ["Si", 0.1632, 0.8295, 0.5812], ["Si", 0.9982, 0.0075, 0.5831], ["Si", 0.1672, 0.3344, 0.5838], ["Si", 0.3316, 0.6668, 0.5835], ["Si", 0.334, 0.1622, 0.5836], ["Si", 0.5075, 0.5001, 0.584], ["Si", 0.6666, 0.839, 0.5833], ["Si", 0.494, 0.9954, 0.5801], ["Si", 0.6626, 0.33, 0.5715], ["Si", 0.8283, 0.6663, 0.5713], ["Si", 0.8299, 0.1673, 0.5849], ["C", 0.1636, 0.6637, 0.5685], ["C", 0.3289, 0.9961, 0.5678], ["C", 0.1687, 0.1687, 0.569], ["C", 0.3363, 0.5007, 0.5702], ["C", 0.4976, 0.8314, 0.5679], ["C", 0.4972, 0.3319, 0.5674], ["C", 0.6637, 0.6702, 0.5677], ["C", 0.8318, 0.0038, 0.5685], ["C", 0.6641, 0.1641, 0.5674], ["C", 0.8312, 0.499, 0.5664], ["C", 0.9974, 0.8341, 0.5679], ["C", 0.9976, 0.334, 0.57], ["Si", 0.1673, 0.6656, 0.5285], ["Si", 0.3321, 0.9987, 0.5281], ["Si", 0.1667, 0.1672, 0.529], ["Si", 0.3338, 0.5001, 0.5294], ["Si", 0.4992, 0.8324, 0.5284], ["Si", 0.4976, 0.3325, 0.5272], ["Si", 0.665, 0.6683, 0.5272], ["Si", 0.8335, 0.0018, 0.5289], ["Si", 0.6662, 0.1648, 0.527], ["Si", 0.8342, 0.4999, 0.5258], ["Si", 0.0001, 0.8349, 0.5272], ["Si", 0.0003, 0.3329, 0.5293], ["C", 0.1667, 0.5, 0.5146], ["C", 0.3333, 0.8333, 0.5146], ["C", 0.1667, 1.0, 0.5146], ["C", 0.3333, 0.3333, 0.5146], ["C", 0.5, 0.6667, 0.5146], ["C", 0.5, 0.1667, 0.5146], ["C", 0.6667, 0.5, 0.5146], ["C", 0.8333, 0.8333, 0.5146], ["C", 0.6667, 1.0, 0.5146], ["C", 0.8333, 0.3333, 0.5146], ["C", 0.0, 0.6667, 0.5146], ["C", 0.0, 0.1667, 0.5146], ["Si", 0.1667, 0.5, 0.4744], ["Si", 0.3333, 0.8333, 0.4744], ["Si", 0.1667, 1.0, 0.4744], ["Si", 0.3333, 0.3333, 0.4744], ["Si", 0.5, 0.6667, 0.4744], ["Si", 0.5, 0.1667, 0.4744], ["Si", 0.6667, 0.5, 0.4744], ["Si", 0.8333, 0.8333, 0.4744], ["Si", 0.6667, 1.0, 0.4744], ["Si", 0.8333, 0.3333, 0.4744], ["Si", 0.0, 0.6667, 0.4744], ["Si", 0.0, 0.1667, 0.4744], ["C", 0.1667, 0.6667, 0.461], ["C", 0.3333, 0.0, 0.461], ["C", 0.1667, 0.1667, 0.461], ["C", 0.3333, 0.5, 0.461], ["C", 0.5, 0.8333, 0.461], ["C", 0.5, 0.3333, 0.461], ["C", 0.6667, 0.6667, 0.461], ["C", 0.8333, 0.0, 0.461], ["C", 0.6667, 0.1667, 0.461], ["C", 0.8333, 0.5, 0.461], ["C", 0.0, 0.8333, 0.461], ["C", 0.0, 0.3333, 0.461], ["Si", 0.1667, 0.6667, 0.421], ["Si", 0.3333, 0.0, 0.421], ["Si", 0.1667, 0.1667, 0.421], ["Si", 0.3333, 0.5, 0.421], ["Si", 0.5, 0.8333, 0.421], ["Si", 0.5, 0.3333, 0.421], ["Si", 0.6667, 0.6667, 0.421], ["Si", 0.8333, 0.0, 0.421], ["Si", 0.6667, 0.1667, 0.421], ["Si", 0.8333, 0.5, 0.421], ["Si", 0.0, 0.8333, 0.421], ["Si", 0.0, 0.3333, 0.421], ["C", 1.0, 0.5, 0.4078], ["C", 0.1667, 0.8333, 0.4078], ["C", 0.0, 0.0, 0.4078], ["C", 0.1667, 0.3333, 0.4078], ["C", 0.3333, 0.6667, 0.4078], ["C", 0.3333, 0.1667, 0.4078], ["C", 0.5, 0.5, 0.4078], ["C", 0.6667, 0.8333, 0.4078], ["C", 0.5, 1.0, 0.4078], ["C", 0.6667, 0.3333, 0.4078], ["C", 0.8333, 0.6667, 0.4078], ["C", 0.8333, 0.1667, 0.4078], ["Si", 1.0, 0.5, 0.3676], ["Si", 0.1667, 0.8333, 0.3676], ["Si", 0.0, 0.0, 0.3676], ["Si", 0.1667, 0.3333, 0.3676], ["Si", 0.3333, 0.6667, 0.3676], ["Si", 0.3333, 0.1667, 0.3676], ["Si", 0.5, 0.5, 0.3676], ["Si", 0.6667, 0.8333, 0.3676], ["Si", 0.5, 1.0, 0.3676], ["Si", 0.6667, 0.3333, 0.3676], ["Si", 0.8333, 0.6667, 0.3676], ["Si", 0.8333, 0.1667, 0.3676], ["C", 0.1667, 0.6667, 0.3542], ["C", 0.3333, 0.0, 0.3542], ["C", 0.1667, 0.1667, 0.3542], ["C", 0.3333, 0.5, 0.3542], ["C", 0.5, 0.8333, 0.3542], ["C", 0.5, 0.3333, 0.3542], ["C", 0.6667, 0.6667, 0.3542], ["C", 0.8333, 0.0, 0.3542], ["C", 0.6667, 0.1667, 0.3542], ["C", 0.8333, 0.5, 0.3542], ["C", 0.0, 0.8333, 0.3542], ["C", 0.0, 0.3333, 0.3542], ["H", 0.1667, 0.6667, 0.3315], ["H", 0.3333, 0.0, 0.3315], ["H", 0.1667, 0.1667, 0.3315], ["H", 0.3333, 0.5, 0.3315], ["H", 0.5, 0.8333, 0.3315], ["H", 0.5, 0.3333, 0.3315], ["H", 0.6667, 0.6667, 0.3315], ["H", 0.8333, 0.0, 0.3315], ["H", 0.6667, 0.1667, 0.3315], ["H", 0.8333, 0.5, 0.3315], ["H", 0.0, 0.8333, 0.3315], ["H", 0.0, 0.3333, 0.3315], ["Si", 0.0019, 0.5015, 0.998], ["Si", 0.1687, 0.8339, 0.9971], ["Si", 0.0022, 0.0002, 0.0017], ["Si", 0.1679, 0.3301, 0.995], ["Si", 0.34, 0.6668, 0.9989], ["Si", 0.3355, 0.1645, 0.9988], ["Si", 0.4983, 0.4954, 0.0097], ["Si", 0.6704, 0.841, 0.9992], ["Si", 0.4993, 0.9981, 0.9992], ["Si", 0.6705, 0.3378, 0.0017], ["Si", 0.8359, 0.6647, 0.9995], ["Si", 0.8356, 0.1693, 0.001], ["C", 0.1704, 0.6675, 0.0117], ["C", 0.3336, 0.9992, 0.0127], ["C", 0.17, 0.1671, 0.0123], ["C", 0.331, 0.4954, 0.0133], ["C", 0.5033, 0.835, 0.0134], ["C", 0.4992, 0.3293, 0.0147], ["C", 0.6676, 0.6674, 0.0121], ["C", 0.8362, 0.0022, 0.0144], ["C", 0.6673, 0.1669, 0.0131], ["C", 0.8376, 0.503, 0.0145], ["C", 0.0004, 0.8319, 0.0124], ["C", 0.0043, 0.3352, 0.0118], ["Si", 0.1673, 0.6673, 0.0521], ["Si", 0.3326, 0.999, 0.0527], ["Si", 0.1672, 0.167, 0.0526], ["Si", 0.331, 0.4984, 0.0538], ["Si", 0.5005, 0.8343, 0.053], ["Si", 0.499, 0.3311, 0.0547], ["Si", 0.6675, 0.6678, 0.054], ["Si", 0.8333, 0.0007, 0.0538], ["Si", 0.667, 0.1664, 0.0532], ["Si", 0.8354, 0.5009, 0.0536], ["Si", 0.0008, 0.8324, 0.0529], ["Si", 0.0013, 0.3338, 0.0523], ["C", 0.1667, 0.5, 0.0666], ["C", 0.3333, 0.8333, 0.0666], ["C", 0.1667, 1.0, 0.0666], ["C", 0.3333, 0.3333, 0.0666], ["C", 0.5, 0.6667, 0.0666], ["C", 0.5, 0.1667, 0.0666], ["C", 0.6667, 0.5, 0.0666], ["C", 0.8333, 0.8333, 0.0666], ["C", 0.6667, 1.0, 0.0666], ["C", 0.8333, 0.3333, 0.0666], ["C", 0.0, 0.6667, 0.0666], ["C", 0.0, 0.1667, 0.0666], ["Si", 0.1667, 0.5, 0.1068], ["Si", 0.3333, 0.8333, 0.1068], ["Si", 0.1667, 1.0, 0.1068], ["Si", 0.3333, 0.3333, 0.1068], ["Si", 0.5, 0.6667, 0.1068], ["Si", 0.5, 0.1667, 0.1068], ["Si", 0.6667, 0.5, 0.1068], ["Si", 0.8333, 0.8333, 0.1068], ["Si", 0.6667, 1.0, 0.1068], ["Si", 0.8333, 0.3333, 0.1068], ["Si", 0.0, 0.6667, 0.1068], ["Si", 0.0, 0.1667, 0.1068], ["C", 0.1667, 0.6667, 0.1202], ["C", 0.3333, 0.0, 0.1202], ["C", 0.1667, 0.1667, 0.1202], ["C", 0.3333, 0.5, 0.1202], ["C", 0.5, 0.8333, 0.1202], ["C", 0.5, 0.3333, 0.1202], ["C", 0.6667, 0.6667, 0.1202], ["C", 0.8333, 0.0, 0.1202], ["C", 0.6667, 0.1667, 0.1202], ["C", 0.8333, 0.5, 0.1202], ["C", 0.0, 0.8333, 0.1202], ["C", 0.0, 0.3333, 0.1202], ["Si", 0.1667, 0.6667, 0.1602], ["Si", 0.3333, 0.0, 0.1602], ["Si", 0.1667, 0.1667, 0.1602], ["Si", 0.3333, 0.5, 0.1602], ["Si", 0.5, 0.8333, 0.1602], ["Si", 0.5, 0.3333, 0.1602], ["Si", 0.6667, 0.6667, 0.1602], ["Si", 0.8333, 0.0, 0.1602], ["Si", 0.6667, 0.1667, 0.1602], ["Si", 0.8333, 0.5, 0.1602], ["Si", 0.0, 0.8333, 0.1602], ["Si", 0.0, 0.3333, 0.1602], ["C", 1.0, 0.5, 0.1734], ["C", 0.1667, 0.8333, 0.1734], ["C", 0.0, 0.0, 0.1734], ["C", 0.1667, 0.3333, 0.1734], ["C", 0.3333, 0.6667, 0.1734], ["C", 0.3333, 0.1667, 0.1734], ["C", 0.5, 0.5, 0.1734], ["C", 0.6667, 0.8333, 0.1734], ["C", 0.5, 1.0, 0.1734], ["C", 0.6667, 0.3333, 0.1734], ["C", 0.8333, 0.6667, 0.1734], ["C", 0.8333, 0.1667, 0.1734], ["Si", 1.0, 0.5, 0.2136], ["Si", 0.1667, 0.8333, 0.2136], ["Si", 0.0, 0.0, 0.2136], ["Si", 0.1667, 0.3333, 0.2136], ["Si", 0.3333, 0.6667, 0.2136], ["Si", 0.3333, 0.1667, 0.2136], ["Si", 0.5, 0.5, 0.2136], ["Si", 0.6667, 0.8333, 0.2136], ["Si", 0.5, 1.0, 0.2136], ["Si", 0.6667, 0.3333, 0.2136], ["Si", 0.8333, 0.6667, 0.2136], ["Si", 0.8333, 0.1667, 0.2136], ["C", 0.1667, 0.6667, 0.227], ["C", 0.3333, 0.0, 0.227], ["C", 0.1667, 0.1667, 0.227], ["C", 0.3333, 0.5, 0.227], ["C", 0.5, 0.8333, 0.227], ["C", 0.5, 0.3333, 0.227], ["C", 0.6667, 0.6667, 0.227], ["C", 0.8333, 0.0, 0.227], ["C", 0.6667, 0.1667, 0.227], ["C", 0.8333, 0.5, 0.227], ["C", 0.0, 0.8333, 0.227], ["C", 0.0, 0.3333, 0.227], ["H", 0.1667, 0.6667, 0.2497], ["H", 0.3333, 0.0, 0.2497], ["H", 0.1667, 0.1667, 0.2497], ["H", 0.3333, 0.5, 0.2497], ["H", 0.5, 0.8333, 0.2497], ["H", 0.5, 0.3333, 0.2497], ["H", 0.6667, 0.6667, 0.2497], ["H", 0.8333, 0.0, 0.2497], ["H", 0.6667, 0.1667, 0.2497], ["H", 0.8333, 0.5, 0.2497], ["H", 0.0, 0.8333, 0.2497], ["H", 0.0, 0.3333, 0.2497], ["O", 0.8636, 0.2487, 0.8838], ["O", 0.9757, 0.4338, 0.8312], ["O", 0.9595, 0.5029, 0.6161], ["N", 0.7993, 0.4773, 0.9157], ["N", 0.0499, 0.0041, 0.7703], ["O", 0.4911, 0.6682, 0.7026], ["O", 0.3526, 0.1752, 0.9641], ["O", 0.0174, 0.1724, 0.6865], ["Si", 0.7469, 0.0785, 0.8133], ["Si", 0.877, 0.3359, 0.8051], ["O", 0.7245, 0.6477, 0.6709], ["La", 0.5568, 0.1018, 0.7051], ["Si", 0.3569, 0.9983, 0.8835], ["N", 0.4802, 0.9747, 0.901], ["O", 0.5049, 0.9942, 0.6148], ["La", 0.7687, 0.4005, 0.866], ["La", 0.3607, 0.5501, 0.8725], ["O", 0.7254, 0.7118, 0.7898], ["La", 0.0188, 0.3728, 0.9237], ["O", 0.3267, 0.9117, 0.7043], ["O", 0.9891, 0.0038, 0.9664], ["La", 0.2722, 0.6632, 0.7214], ["O", 0.4383, 0.4433, 0.764], ["O", 0.1962, 0.2981, 0.888], ["La", 0.485, 0.6307, 0.6494], ["La", 0.0128, 0.3859, 0.6525], ["N", 0.7527, 0.0567, 0.725], ["La", 0.3492, 0.2285, 0.8441], ["O", 0.7219, 0.4821, 0.7345], ["La", 0.5899, 0.3156, 0.6382], ["La", 0.134, 0.7156, 0.8474], ["O", 0.2417, 0.2241, 0.7209], ["La", 0.1872, 0.1574, 0.648], ["O", 0.2674, 0.4039, 0.8249], ["O", 0.2633, 0.4017, 0.6794], ["La", 0.1812, 0.1562, 0.93], ["O", 0.1669, 0.8395, 0.9628], ["La", 0.935, 0.7418, 0.9087], ["La", 0.0287, 0.2388, 0.8507], ["O", 0.8527, 0.4277, 0.7811], ["La", 0.5038, 0.4637, 0.7134], ["O", 0.3272, 0.672, 0.6182], ["O", 0.8365, 0.1512, 0.9657], ["La", 0.9239, 0.6858, 0.7704], ["O", 0.7878, 0.0211, 0.8417], ["La", 0.5739, 0.3396, 0.7811], ["La", 0.6814, 0.948, 0.8891], ["La", 0.2888, 0.8424, 0.6529], ["O", 0.134, 0.6219, 0.675], ["O", 0.0685, 0.8922, 0.671], ["La", 0.5479, 0.1809, 0.934], ["N", 0.6611, 0.8452, 0.6195], ["N", 0.1738, 0.3245, 0.9587], ["O", 0.5818, 0.3932, 0.8337], ["O", 0.3582, 0.9913, 0.8489], ["O", 0.7973, 0.8124, 0.8868], ["O", 0.1887, 0.876, 0.8932], ["La", 0.3967, 0.9527, 0.7885], ["O", 0.7091, 0.2128, 0.8197], ["N", 0.6972, 0.853, 0.9629], ["N", 0.3182, 0.1411, 0.797], ["O", 0.4946, 0.7014, 0.9083], ["Si", 0.1551, 0.2985, 0.7051], ["La", 0.1357, 0.9607, 0.7202], ["O", 0.3805, 0.1594, 0.894], ["La", 0.5322, 0.6122, 0.9465], ["N", 0.9143, 0.6545, 0.8611], ["N", 0.3663, 0.6564, 0.9642], ["O", 0.0656, 0.7058, 0.733], ["Si", 0.845, 0.0085, 0.9535], ["La", 0.1865, 0.2723, 0.773], ["Si", 0.6504, 0.9964, 0.6316], ["O", 0.8261, 0.6472, 0.9639], ["N", 0.5551, 0.5049, 0.6183], ["La", 0.8875, 0.6043, 0.6966], ["O", 0.1431, 0.8201, 0.6151], ["La", 0.8085, 0.7819, 0.839], ["O", 0.6222, 0.9436, 0.7964], ["Si", 0.1372, 0.9973, 0.8007], ["O", 0.1771, 0.5792, 0.891], ["N", 0.9976, 0.999, 0.6185], ["Si", 0.8206, 0.4903, 0.9515], ["La", 0.805, 0.937, 0.7612], ["O", 0.0747, 0.0425, 0.8299], ["O", 0.3525, 0.7285, 0.77], ["N", 0.1175, 0.3867, 0.7308], ["La", 0.8684, 0.3037, 0.7338], ["O", 0.4947, 0.9946, 0.9648], ["N", 0.906, 0.1977, 0.7945], ["La", 0.4719, 0.6347, 0.7965], ["O", 0.4923, 0.274, 0.6804], ["O", 0.8743, 0.8295, 0.7243], ["La", 0.3059, 0.7755, 0.9318], ["N", 0.9786, 0.4997, 0.9619], ["O", 0.5327, 0.139, 0.7557], ["La", 0.7784, 0.9298, 0.6884], ["O", 0.8312, 0.3601, 0.6863], ["N", 0.3643, 0.1672, 0.6186], ["O", 0.1634, 0.3344, 0.6183], ["N", 0.5895, 0.9673, 0.6655], ["O", 0.5438, 0.7076, 0.843], ["N", 0.6685, 0.3598, 0.9667], ["La", 0.9038, 0.7744, 0.6336], ["N", 0.7957, 0.1602, 0.6206], ["O", 0.8983, 0.0565, 0.9213], ["N", 0.1209, 0.8285, 0.8037]]}, "definitions": "The barrier for holes is the channel's valence edge less the insulator's, and that for electrons is the insulator's conduction edge less the channel's. By our own rule, the glass's valence edge passes over one filled level for every 20 anions, which in oxides usually puts it 0.2 to 0.7 eV under the highest, and with nitrogen can put it further. Its conduction edge passes over up to as many empty levels that are spread over fewer than ten atoms.", "run_times": ["r²SCAN and HSE06 on the channel's crystal (8 atoms): 8 s on 16 vCPUs (Intel Xeon).", "melt, quench and vibrations of the glass with PET-MAD, 6 runs (98 atoms): 1,778 to 2,466 s each on 4 vCPUs (AMD EPYC).", "r²SCAN relaxation of the glass in the DFT code, 6 runs (98 atoms): 191 to 949 s each on 16 vCPUs (AMD EPYC, Intel Xeon).", "levels of the glass in the DFT code, once with HSE06 and twice with dielectric-dependent PBE0, 6 runs (98 atoms): 305 to 619 s each on 16 vCPUs (AMD EPYC, Intel Xeon).", "melt and quench of the insulator on the channel with PET-MAD, 10 runs (274 atoms): 828 to 1,574 s each on 16 vCPUs (AMD EPYC).", "r²SCAN relaxation of the stack in the DFT code, 10 runs (370 atoms): 290 to 992 s each on 16 vCPUs (Intel Xeon)."]}